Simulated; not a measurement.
{"series": "Loss of H from SiHₙMe₄₋ₙ as a radical, in the gas", "what_changes": "the number of H ligands, n", "about": "These values are gathered from the members' own records, and the series may have further members that aren't given here. A pair of members is compared in the methods that have both. The methods disagree on it if two put it in opposite orders, each by more than any stated margin, and it's otherwise too close to tell if one is within that margin. Signs are counted likewise. A percentage is null where the mean size is within the margin. Agreement between methods doesn't show that they're right.", "quantities": [{"quantity": "the reaction's enthalpy at 298 K, in kJ/mol", "methods_and_checks": ["Single points, in Gaussian bases, on PBE0-D3(BJ) structures, with shared vibrational and spin–orbit terms. CCSD(T) is in a triple-zeta basis, with MP2's correction to quadruple zeta. A member may never have been made. The check that follows covers only the members that are marked as within it. On 36 measured main-group bond enthalpies (nearly all to H, halogens or alkyls, and none of them to Ga or In), ωB97M-V is off by a mean of 10 kJ/mol (3.1%), and passes the marks that were set beforehand."], "members": [{"member": "SiHMe3", "note": "It's within the check.", "ωB97M-V": 399.4, "PBE0-D3(BJ)": 373.8, "r²SCAN-D4": 375.7, "ωB97M(2)": 397.2, "CCSD(T)": 394.9}, {"member": "SiH2Me2", "note": "It's within the check.", "ωB97M-V": 395.3, "PBE0-D3(BJ)": 371.0, "r²SCAN-D4": 372.7, "ωB97M(2)": 393.8, "CCSD(T)": 391.6}, {"member": "SiH3Me", "note": "It's within the check.", "ωB97M-V": 390.9, "PBE0-D3(BJ)": 368.0, "r²SCAN-D4": 369.2, "ωB97M(2)": 389.9, "CCSD(T)": 387.6}, {"member": "SiH4", "note": "It's within the check.", "ωB97M-V": 386.8, "PBE0-D3(BJ)": 365.3, "r²SCAN-D4": 366.0, "ωB97M(2)": 386.2, "CCSD(T)": 383.6}], "agreement": {"margin": 4.0, "all methods": {"on_each_member's_sign": {"agree": 4, "disagree": 0}, "on_each_pair's_order": {"agree": 3, "disagree": 0, "too_close_to_tell": 3}}, "PBE0-D3(BJ) against ωB97M-V": {"on_each_member's_sign": {"agree": 4, "disagree": 0}, "on_each_pair's_order": {"agree": 3, "disagree": 0, "too_close_to_tell": 3}, "mean_difference": -23.6, "mean_absolute_difference_as_percent_of_the_mean_size": 6.0, "mean_absolute_difference_in_changes_between_members_as_percent_of_their_mean_size": 32.5}, "r²SCAN-D4 against ωB97M-V": {"on_each_member's_sign": {"agree": 4, "disagree": 0}, "on_each_pair's_order": {"agree": 3, "disagree": 0, "too_close_to_tell": 3}, "mean_difference": -22.2, "mean_absolute_difference_as_percent_of_the_mean_size": 5.6, "mean_absolute_difference_in_changes_between_members_as_percent_of_their_mean_size": 22.7}, "ωB97M(2) against ωB97M-V": {"on_each_member's_sign": {"agree": 4, "disagree": 0}, "on_each_pair's_order": {"agree": 3, "disagree": 0, "too_close_to_tell": 3}, "mean_difference": -1.33, "mean_absolute_difference_as_percent_of_the_mean_size": 0.3, "mean_absolute_difference_in_changes_between_members_as_percent_of_their_mean_size": 12.6}, "CCSD(T) against ωB97M-V": {"on_each_member's_sign": {"agree": 4, "disagree": 0}, "on_each_pair's_order": {"agree": 3, "disagree": 0, "too_close_to_tell": 3}, "mean_difference": -3.67, "mean_absolute_difference_as_percent_of_the_mean_size": 0.9, "mean_absolute_difference_in_changes_between_members_as_percent_of_their_mean_size": 10.2}}}, {"quantity": "the length of the bond that breaks, in Å", "methods_and_checks": ["Relaxed in PBE0-D3(BJ), in the DFT code. On 33 measured gas-phase bond lengths, PBE0-D3(BJ) is off by a mean of 0.009 Å (0.5%), and passes the marks that were set beforehand."], "members": [{"member": "SiHMe3", "PBE0-D3(BJ)": 1.493}, {"member": "SiH2Me2", "PBE0-D3(BJ)": 1.491}, {"member": "SiH3Me", "PBE0-D3(BJ)": 1.487}, {"member": "SiH4", "PBE0-D3(BJ)": 1.484}]}]}